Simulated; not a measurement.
{"series": "Films of Al3Zr (D023) with diffuse faces", "what_changes": "the face and the current's direction", "about": "These values are gathered from the members' own records, and the series may have further members that aren't given here. A pair of members is compared in the methods that have both. The methods disagree on it if two put it in opposite orders, each by more than any stated margin, and it's otherwise too close to tell if one is within that margin. Signs are counted likewise. A percentage is null where the mean size is within the margin. Agreement between methods doesn't show that they're right.", "quantities": [{"quantity": "the resistivity at 10 nm and 295 K, in µΩ cm", "methods_and_checks": ["Plane-wave PAW DFT, on perfect crystals, each at its functional's own 0 K lattice. Each film or square line is a flawless single crystal at 295 K, with the bulk's bands, and with walls that are assumed to scatter every electron diffusely. Grain boundaries, liners, surface states and confinement are left out, so the narrowest widths only show that model's limit. It's solved in the relaxation-time approximation, in which each state takes the transport time of the nearest patch of the Fermi surface in the bulk's full Boltzmann solution for scattering by phonons. A mean is over 192 evenly spread orientations, as for long grains in series. This model passed its lab check on elemental metals' films. With diffuse faces the main method differed from 16 measured rises in resistivity of thin single-crystal films, of 6 elemental metals and nearly all from one laboratory, by 39% on average (12 too low), where our limit for passing is 50%, and gave about half of the one magnet's. It differed from 12 less certain values by a factor of 1.5 on average. An earlier study of this model missed a stricter limit on more films. Lines are unchecked. No compound has a firm check. The indices count a conventional cell whose a, b and c are 4.00, 4.00 and 17.22 Å."], "members": [{"member": "(001), with the current along [100]", "r²SCAN": 13.8, "PBEsol": 13.5, "RPBE": 14.7, "r²SCAN with spin–orbit coupling": 13.8}, {"member": "(001), with the current at right angles to [100]", "r²SCAN": 13.8, "PBEsol": 13.5, "RPBE": 14.7, "r²SCAN with spin–orbit coupling": 13.8}, {"member": "(100), with the current along [010]", "r²SCAN": 15.9, "PBEsol": 15.7, "RPBE": 16.9, "r²SCAN with spin–orbit coupling": 16.0}, {"member": "(100), with the current at right angles to [010]", "r²SCAN": 30.9, "PBEsol": 31.5, "RPBE": 34.0, "r²SCAN with spin–orbit coupling": 31.1}, {"member": "(110), with the current along [1-10]", "r²SCAN": 15.5, "PBEsol": 15.0, "RPBE": 16.2, "r²SCAN with spin–orbit coupling": 15.5}, {"member": "(110), with the current at right angles to [1-10]", "r²SCAN": 36.5, "PBEsol": 36.5, "RPBE": 39.1, "r²SCAN with spin–orbit coupling": 36.7}, {"member": "(101), with the current along [010]", "r²SCAN": 16.4, "PBEsol": 16.1, "RPBE": 17.3, "r²SCAN with spin–orbit coupling": 16.4}, {"member": "(101), with the current at right angles to [010]", "r²SCAN": 31.7, "PBEsol": 32.0, "RPBE": 34.4, "r²SCAN with spin–orbit coupling": 31.9}, {"member": "(111), with the current along [1-10]", "r²SCAN": 15.5, "PBEsol": 15.0, "RPBE": 16.2, "r²SCAN with spin–orbit coupling": 15.5}, {"member": "(111), with the current at right angles to [1-10]", "r²SCAN": 35.6, "PBEsol": 35.7, "RPBE": 38.2, "r²SCAN with spin–orbit coupling": 35.9}], "agreement": {"margin": 0.2, "all methods": {"on_each_member's_sign": {"agree": 10, "disagree": 0}, "on_each_pair's_order": {"agree": 43, "disagree": 0, "too_close_to_tell": 2}}, "PBEsol against r²SCAN": {"on_each_member's_sign": {"agree": 10, "disagree": 0}, "on_each_pair's_order": {"agree": 43, "disagree": 0, "too_close_to_tell": 2}, "mean_difference": -0.11, "mean_absolute_difference_as_percent_of_the_mean_size": 1.4, "mean_absolute_difference_in_changes_between_members_as_percent_of_their_mean_size": 3.8}, "RPBE against r²SCAN": {"on_each_member's_sign": {"agree": 10, "disagree": 0}, "on_each_pair's_order": {"agree": 43, "disagree": 0, "too_close_to_tell": 2}, "mean_difference": 1.61, "mean_absolute_difference_as_percent_of_the_mean_size": 7.1, "mean_absolute_difference_in_changes_between_members_as_percent_of_their_mean_size": 10.2}, "r²SCAN with spin–orbit coupling against r²SCAN": {"on_each_member's_sign": {"agree": 10, "disagree": 0}, "on_each_pair's_order": {"agree": 43, "disagree": 0, "too_close_to_tell": 2}, "mean_difference": 0.1, "mean_absolute_difference_as_percent_of_the_mean_size": 0.4, "mean_absolute_difference_in_changes_between_members_as_percent_of_their_mean_size": 1.2}}}]}